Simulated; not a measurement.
{"formula": "Sc6MgPd5", "space_group": "Immm", "property": "optical response and colour of a metal", "method": {"name": "r²SCAN", "program": "dft", "known_error": "In our tests on 21 metals, its reflectance near 633 nm missed the measured one by 4 percentage points in the median, but by 19 to 28 in copper, TiN and AuAl₂, and in an earlier test by 38 in VN."}, "notes": ["The spectrum is that of independent particles, without local fields or spin–orbit coupling. The free electrons' damping isn't calculated, but taken as 0.1 eV. The transitions between bands are smeared by 0.1 eV, and their lifetimes, which would smooth peaks and dips, are left out.", "A reflectance is a flat surface's at normal incidence, and the colour is that of its mirror reflection in daylight. They and ε are means over polarisations. The film is free-standing and has that mean ε, and the sunlight is AM1.5G. The sphere is far smaller than the wavelength, and a value for a range is a mean over photon energy. The dip is the lowest clear local minimum from 390 to 750 nm, and its place is only rough.", "The lowest plasmon is taken as the first energy at which ε₁ rises through zero with an ε₂ under 2, or under 5 if that zero is sharp. The strongest peak of energy loss can lie far higher. Over 8 eV ε₁ often grazes zero, so the plasmon can be many eV wide, and another zero could have counted. Its energy hasn't been tested against measurement."], "structure": {"cell": {"a": 4.69, "b": 6.71, "c": 14.088}, "sites": [["Sc", "4g", 0, 0.2653, 0], ["Sc", "8l", 0, 0.2424, 0.3283], ["Mg", "2b", 0, 0.5, 0.5], ["Pd", "2c", 0.5, 0.5, 0], ["Pd", "4i", 0, 0, 0.1541], ["Pd", "4j", 0.5, 0, 0.3274]], "relaxed_in": "r²SCAN", "starting_structure": "a calculated one from the Alexandria database"}, "values": {"unscreened_plasma_energy_of_free_electrons_eV": 4.2, "least_unscreened_plasma_energy_over_polarisations_eV": 3.43, "polarisation_of_plasmon_and_onset": "along a", "lowest_plasmon_eV": 11.91, "interband_onset_eV": null, "reflectance_percent": {"450 nm": 30, "550 nm": 40, "633 nm": 52, "650 nm": 54}, "permittivity_at_633_nm": {"ε1": -4.0, "ε2": 7.5}, "dip_in_reflectance": {"wavelength_nm": 420, "reflectance_percent": 29}, "interband_ε2": {"0.5 eV": 93, "0.75 eV": 36, "1 eV": 20, "1.25 eV": 11, "1.5 eV": 9.1, "2 eV": 7.1, "3 eV": 6.6, "5 eV": 12}, "plasmonic_quality_−ε1/ε2_at_633_nm": 0.53, "colour_CIELAB": {"L*": 70, "a*": 7, "b*": 14, "C*": 15}, "sunlight_absorbed_by_an_opaque_piece_percent": 40, "daylight_through_a_10_nm_film_percent": 52, "width_of_hyperbolic_range_eV": 0.0, "absorption_of_a_small_sphere_in_water_um2_per_um3": {"400 to 700 nm": 28, "700 to 1350 nm": 7.6}, "mean_interband_ε2_from_800_to_2500_nm": 27}, "ground_state": {"method": "r²SCAN", "program": "dft", "energy_above_hull_meV_per_atom": 23, "magnetic_order": "none"}, "notes_on_the_results": {"notes": ["The free electrons' plasma energy is 4.20 eV (4.6 along a, 4.4 along b and 3.4 along c). The plasmon is given for light polarised along a, where the crystal conducts best. That polarisation's ε₁ first rises through zero at 2.37 eV, but with an ε₂ of 6.0 that is too damped to count as a plasmon. The lowest zero that is sharp, or has little loss, is the plasmon at 11.91 eV.", "Up to 8 eV, the mean ε₂ of the transitions between bands has a local peak of 13 at 4.6 eV. For light polarised along a, the ε₂ of the transitions between bands is already over 1 at 0.3 eV, the lowest energy that is looked at, so no onset is given. A clear window, in which it stays under 1 just above the plasmon, is looked for only where the plasmon lies under 5 eV.", "At 633 nm, depending on the polarisation, it reflects 49% along a, 55% along b and 51% along c, a contrast of 6 points.", "Between 0.5 and 5 eV, a small sphere of it in water absorbs with its most prominent peak at 2.17 eV, where its cross-section for each volume is 32 μm² per μm³ and ε is −2.2 + 6.8i for the polarisation that absorbs most. By 5 eV that cross-section has risen further, to 44. The sphere's plasmon needs ε₁ near −3.5 and a small ε₂.", "From 4.70 eV to 4.81 eV, ε₁ is negative for one polarisation and positive for another, and that is the widest of several such stretches. But to count as hyperbolic it has to be larger in size than ε₂ in both, and no such range is 0.05 eV wide. Within that stretch it comes nearest at 4.76 eV, where ε is −0.29 + 12i along a, 0.04 + 13i along b and 0.56 + 13i along c."]}, "run_times": {"this_property": ["r²SCAN single point with independent-particle optics (12 atoms, 243 k-points, 205 bands, k·p interpolation between the k-points): 2.8 min on 4 vCPUs (AMD EPYC)."]}}